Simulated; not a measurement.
{"formula": "CsI", "space_group": "Pm-3m", "property": "the elastic constants, and the bulk, shear and Young's moduli", "method": {"name": "small strains, starting from the crystal as relaxed in PBE", "program": "our DFT code", "run_in": "PBE", "as_run": ["Our DFT code strained the relaxed crystal, in PBE."], "in_general": "The cell is strained slightly along each independent direction, its atoms are relaxed, and the elastic constants are read from the stresses, in the ground state's own method and magnetic order. The moduli are Hill's means for a dense polycrystal at 0 K. They say how a perfect crystal gives at first, and nothing of when it yields or breaks. Our DFT code, VASP or ABINIT gives the forces and stresses, and our own scripts fit the constants to them. Outside our DFT code they also relax the atoms, and they correct VASP's stress for its cutoff."}, "notes": ["Our DFT code strained the relaxed crystal, in PBE."], "structure": {"cell": {"a": 4.666}, "sites": [["Cs", "1a", 0, 0, 0], ["I", "1b", 0.5, 0.5, 0.5]], "relaxed_in": "PBE", "starting_structure": "a measured one from the Crystallography Open Database"}, "values": {"bulk_modulus_in_GPa": 10, "shear_modulus_in_GPa": 5, "Young's_modulus_in_GPa": 14}, "notes_on_the_results": {"notes": ["Elastic constants in GPa (atoms relaxed under strains of about 1%): C₁₁ = 21.2, C₁₂ = 4.2, C₄₄ = 4.1.", "A polycrystal, by Hill's mean: bulk modulus 9.9 GPa, shear modulus 5.5 GPa, Young's modulus 13.9 GPa, Poisson's ratio 0.27."]}, "run_times": {"this_calculation": ["Our DFT code, PBE relaxation in a fixed cell for the elastic constants, 2 runs (2 atoms, 256 k-points, 1 step): 2 s each on 4 vCPUs (AMD EPYC)."]}}